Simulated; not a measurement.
{"material": "amorphous SiO₂/largely crystalline HfO₂ with an oxide layer of 75% Sc and 25% Nb", "family": "dipole layers between amorphous silica and largely crystalline hafnia", "design": {"dopant": "Sc", "codopant": "Nb", "share": 25}, "added_cations_1e14_per_cm2": {"Nb": 1.81, "Sc": 5.44}, "method": "Learned potentials made this structure. NEP89 quenched the two films, and PET-MAD relaxed them, and then, with every mass set to 25 u, melted the middle of the stack at 5000 K, held it at 3200 K for 4.5 ps, cooled it to 1400 K in 9 ps and then to 100 K, and relaxed it. r²SCAN at 500 eV (PAW, Γ point, dipole correction) then relaxed it for up to 12 steps, towards 0.12 eV/Å. Atoms tagged 0 stayed where the potentials put them, and those tagged 2 moved as one body. The undoped stacks' and crystalline oxides' values were calculated beforehand in the DFT code, with the same PAW files. A threshold shift is the vacuum step of a blank, which is the same stack with a layer of HfO₂, less this stack's.", "check_against_measurements": "This method missed its check: for six elements, differences between mean shifts were 0.32 V off, where 0.25 was allowed and predicting no change gives 0.44. That supports a large change's direction, and not its size. The other quantities are unchecked. No measured shift was compared for Nb. Measured with Sc alone, in other stacks: −0.05 V for a whole film of its oxide, with fixed charge taken out (Adachi et al., ECS Transactions 11(4), 157, 2007).", "limits": "There is no silicon channel, gate metal or fixed charge, and the layer was put at the interface by hand. The potentials have no explicit long-range electrostatics. PET-MAD's energies favour large dipoles more than r²SCAN's do, so it probably exaggerates differences between layers. The slab's free faces can set its gap. The melt's height is fixed by an assumed volume for each oxide, which the added thickness mostly repeats.", "note": "This is one small glass. Its step scatters from glass to glass by 0.6 to 1.2 V, depending on the layer, so only the mean of many is a prediction. A state's shares are as the DFT code divides it among the atoms, and another division would give other shares.", "zero_of_the_shifts": "The blank only adds HfO₂ to HfO₂, which should shift nothing, yet its vacuum step lies 0.26 ± 0.05 V from that of the stack with no layer, for an unknown cause. So the zero of these shifts is unsure by about that much, and those from the blank were mostly more negative than the measured ones. This layer's mean shift is negative from the blank and positive from the stack with no layer, so the calculation doesn't show which way it moves a threshold.", "threshold_shift_of_all_cells_V": {"mean": -0.209, "standard_error": 0.058, "cells": 128, "mean_from_the_stack_with_no_layer": 0.055}, "r2SCAN": {"vacuum_step_hafnia_less_silica_eV": -2.275, "slab_gap_eV": 3.18, "highest_filled_state_shares": {"Si": 0.03, "O": 0.94, "Hf": 0.0, "Nb": 0.0, "Sc": 0.03}, "lowest_empty_state_shares": {"Si": 0.0, "O": 0.33, "Hf": 0.05, "Nb": 0.58, "Sc": 0.05}, "threshold_shift_V": -0.127, "largest_force_left_eV_per_angstrom": 0.114, "dopants": {"Nb": {"effective_coordination_number": 5.63, "oxygen_bond_angstrom": 1.985, "share_of_its_oxygens_on_Si": 0.08, "share_of_its_oxygens_on_Hf": 0.92}, "Sc": {"effective_coordination_number": 5.06, "oxygen_bond_angstrom": 2.093, "share_of_its_oxygens_on_Si": 0.43, "share_of_its_oxygens_on_Hf": 0.7}}, "Si_O_Si_bridges": 42, "oxygens_on_one_Si": 12, "O_O_bonds": 0}, "structure_from_the_learned_potentials": {"cell_angstrom": [10.5, 10.5, 29.0], "elements": "Si O O O O O Si Si Si O O Si O O O O Si O Si O O Si Si O O O Si O O Si O O Si Si O Si O Si O O Si Si Si O O O O O Si O O O O O O O O O Si O O O Si O Si O Si O O O Si O Hf Hf Hf O O O O O O O O O O O O Hf Hf Hf O O Hf Hf Hf O Hf Hf O Hf Hf O O O O O Hf O O O Hf Hf O Hf O O O Hf O Hf O O O O O O O O Hf O O O O O O Hf Hf Hf O Hf O O O O O O Nb O O Sc O O Sc O O Sc Sc O Nb O O Sc O O O Sc", "tags": "1110001011101001010110000001010001111000110010010101001010110110100101012222112221122111111211222121212111221111211122122111122222122121222111221111111111111111111111", "positions_angstrom": [[9.067, 6.748, 11.153], [8.992, 5.59, 9.973], [5.672, 8.787, 10.161], [1.648, 9.165, 5.686], [3.771, 7.743, 5.308], [7.476, 1.032, 5.949], [1.478, 2.428, 13.491], [8.667, 5.42, 8.362], [9.91, 6.374, 14.078], [4.074, 0.341, 15.435], [6.037, 3.024, 11.392], [5.131, 8.196, 6.095], [2.162, 0.984, 13.449], [7.151, 5.95, 8.242], [3.136, 3.356, 7.252], [7.67, 7.31, 11.709], [9.757, 3.975, 6.34], [9.811, 4.957, 14.921], [4.71, 3.02, 7.224], [3.577, 2.331, 10.744], [1.982, 4.119, 9.578], [0.182, 9.459, 6.302], [2.316, 7.725, 6.005], [6.136, 0.165, 7.972], [9.752, 8.157, 5.965], [8.655, 4.036, 7.529], [6.038, 0.501, 6.412], [3.532, 9.289, 11.786], [9.465, 2.635, 5.535], [2.754, 3.716, 10.977], [4.958, 1.707, 6.286], [1.26, 6.576, 5.585], [10.224, 6.617, 6.15], [4.428, 8.21, 11.056], [8.713, 7.546, 14.371], [5.126, 2.239, 10.292], [4.638, 5.147, 18.389], [5.891, 5.716, 7.254], [1.317, 1.88, 8.553], [0.708, 3.971, 7.057], [6.364, 10.099, 9.489], [4.466, 5.633, 12.633], [0.189, 0.71, 8.712], [9.818, 6.382, 7.721], [8.767, 10.054, 12.219], [0.458, 9.828, 7.878], [9.933, 0.17, 5.586], [5.727, 0.762, 10.403], [9.016, 1.282, 6.303], [1.887, 3.468, 12.307], [6.062, 6.858, 6.08], [10.351, 0.27, 10.224], [9.345, 1.273, 7.923], [4.539, 5.926, 8.145], [3.478, 7.482, 9.964], [2.402, 7.455, 7.615], [9.804, 8.138, 10.598], [9.585, 5.311, 5.412], [2.482, 6.796, 14.814], [3.805, 4.893, 11.347], [4.741, 8.423, 7.666], [1.833, 3.042, 15.053], [9.228, 9.664, 10.694], [5.104, 2.772, 8.768], [5.994, 3.077, 13.016], [5.697, 9.625, 5.589], [1.774, 3.389, 8.122], [9.864, 6.132, 12.455], [5.662, 4.224, 6.654], [5.001, 7.08, 12.113], [3.788, 7.325, 8.422], [7.948, 9.87, 9.7], [4.335, 4.61, 23.252], [7.835, 9.863, 23.27], [6.084, 1.946, 22.155], [7.835, 0.831, 21.878], [6.054, 2.684, 19.663], [9.745, 1.597, 15.805], [6.086, 8.568, 23.639], [4.336, 3.357, 21.667], [7.838, 8.612, 21.685], [5.83, 2.111, 16.304], [4.177, 7.687, 17.937], [6.082, 5.758, 23.685], [6.081, 0.512, 23.691], [4.831, 2.228, 13.801], [3.793, 2.302, 17.874], [6.18, 0.666, 14.858], [4.308, 8.866, 19.65], [0.007, 3.505, 16.071], [7.531, 8.202, 18.291], [4.335, 0.83, 21.87], [2.588, 6.219, 18.212], [0.73, 3.53, 19.489], [4.334, 9.864, 23.267], [0.834, 0.831, 21.871], [0.834, 4.612, 23.257], [8.075, 3.365, 19.391], [4.337, 8.61, 21.683], [7.826, 9.494, 19.732], [7.833, 4.61, 23.255], [8.943, 6.882, 16.734], [2.584, 0.514, 23.688], [9.642, 4.706, 19.897], [9.631, 7.502, 20.032], [6.345, 9.993, 16.608], [2.586, 7.2, 22.164], [9.581, 3.318, 23.63], [1.136, 10.198, 17.911], [2.689, 6.062, 16.238], [6.125, 6.592, 18.16], [0.812, 8.791, 19.575], [9.588, 8.571, 23.641], [9.618, 6.194, 18.461], [9.689, 2.162, 20.025], [4.042, 10.243, 17.999], [7.835, 6.086, 21.872], [9.584, 1.949, 22.159], [5.576, 9.621, 13.682], [9.586, 7.201, 22.165], [2.586, 5.759, 23.685], [1.044, 2.163, 17.92], [7.813, 0.917, 18.601], [2.637, 7.48, 20.013], [2.537, 2.173, 20.039], [2.586, 3.319, 23.623], [0.83, 3.358, 21.673], [9.586, 0.514, 23.692], [2.585, 1.947, 22.153], [7.834, 3.358, 21.67], [9.116, 3.1, 17.679], [9.584, 5.759, 23.685], [0.836, 6.083, 21.871], [3.163, 8.299, 14.885], [0.835, 8.609, 21.683], [9.72, 0.939, 17.818], [0.834, 9.865, 23.266], [6.085, 7.201, 22.163], [6.083, 3.316, 23.624], [4.176, 3.55, 19.486], [5.824, 7.401, 20.019], [2.435, 4.699, 19.595], [4.336, 6.083, 21.866], [2.585, 8.571, 23.637], [2.535, 10.065, 20.013], [9.746, 10.082, 19.605], [2.505, 0.816, 18.55], [6.194, 7.444, 16.248], [7.56, 5.252, 18.591], [5.867, 1.012, 18.02], [5.653, 4.674, 13.287], [3.31, 5.893, 13.736], [3.432, 9.974, 13.573], [0.907, 6.964, 14.424], [0.613, 4.815, 17.72], [3.88, 2.305, 15.646], [9.069, 1.086, 13.808], [0.874, 7.348, 18.162], [8.054, 8.455, 16.223], [10.379, 2.39, 13.388], [9.23, 9.662, 16.92], [4.618, 8.877, 16.289], [7.935, 10.024, 14.666], [7.277, 2.173, 13.641], [5.906, 10.158, 19.796], [7.397, 8.664, 13.069]]}, "structure_after_r2SCAN": {"cell_angstrom": [10.5, 10.5, 29.0], "elements": "Si O O O O O Si Si Si O O Si O O O O Si O Si O O Si Si O O O Si O O Si O O Si Si O Si O Si O O Si Si Si O O O O O Si O O O O O O O O O Si O O O Si O Si O Si O O O Si O Hf Hf Hf O O O O O O O O O O O O Hf Hf Hf O O Hf Hf Hf O Hf Hf O Hf Hf O O O O O Hf O O O Hf Hf O Hf O O O Hf O Hf O O O O O O O O Hf O O O O O O Hf Hf Hf O Hf O O O O O O Nb O O Sc O O Sc O O Sc Sc O Nb O O Sc O O O Sc", "tags": "1110001011101001010110000001010001111000110010010101001010110110100101012222112221122111111211222121212111221111211122122111122222122121222111221111111111111111111111", "positions_angstrom": [[8.954, 6.83, 11.067], [8.961, 5.614, 9.963], [5.589, 8.992, 10.24], [1.648, 9.165, 5.686], [3.771, 7.743, 5.308], [7.476, 1.032, 5.949], [1.18, 2.644, 13.346], [8.667, 5.42, 8.362], [9.619, 6.594, 13.975], [3.768, 0.592, 15.184], [6.002, 3.308, 11.327], [5.131, 8.196, 6.095], [1.762, 1.158, 13.265], [7.151, 5.95, 8.242], [3.136, 3.356, 7.252], [7.538, 7.442, 11.524], [9.757, 3.975, 6.34], [9.497, 5.211, 14.844], [4.71, 3.02, 7.224], [3.594, 2.459, 10.788], [1.976, 4.181, 9.529], [0.182, 9.459, 6.302], [2.316, 7.725, 6.005], [6.136, 0.165, 7.972], [9.752, 8.157, 5.965], [8.655, 4.036, 7.529], [6.038, 0.501, 6.412], [3.283, 9.462, 11.592], [9.465, 2.635, 5.535], [2.716, 3.831, 10.942], [4.958, 1.707, 6.286], [1.26, 6.576, 5.585], [10.224, 6.617, 6.15], [4.294, 8.39, 11.026], [8.424, 7.77, 14.19], [5.144, 2.371, 10.31], [4.241, 5.413, 18.158], [5.891, 5.716, 7.254], [1.317, 1.88, 8.553], [0.708, 3.971, 7.057], [6.366, 10.222, 9.508], [4.302, 5.851, 12.597], [0.189, 0.71, 8.712], [9.818, 6.382, 7.721], [8.656, 10.149, 12.143], [0.458, 9.828, 7.878], [9.933, 0.17, 5.586], [5.864, 0.946, 10.448], [9.016, 1.282, 6.303], [1.717, 3.63, 12.18], [6.062, 6.858, 6.08], [10.343, 0.297, 10.226], [9.345, 1.273, 7.923], [4.539, 5.926, 8.145], [3.48, 7.51, 9.956], [2.402, 7.455, 7.615], [9.773, 8.189, 10.577], [9.585, 5.311, 5.412], [2.184, 7.037, 14.614], [3.721, 5.046, 11.32], [4.741, 8.423, 7.666], [1.57, 3.238, 14.896], [9.195, 9.71, 10.66], [5.104, 2.772, 8.768], [5.85, 3.343, 12.944], [5.697, 9.625, 5.589], [1.774, 3.389, 8.122], [9.64, 6.204, 12.402], [5.662, 4.224, 6.654], [4.87, 7.319, 12.156], [3.788, 7.325, 8.422], [7.935, 9.886, 9.647], [3.908, 4.89, 22.981], [7.408, 10.142, 23.0], [5.658, 2.226, 21.885], [7.408, 1.11, 21.607], [5.635, 2.93, 19.426], [9.421, 1.746, 15.613], [5.659, 8.848, 23.369], [3.909, 3.637, 21.396], [7.412, 8.892, 21.414], [5.504, 2.36, 16.111], [3.799, 7.956, 17.689], [5.656, 6.037, 23.414], [5.654, 0.791, 23.421], [4.616, 2.476, 13.594], [3.394, 2.564, 17.615], [5.887, 0.894, 14.64], [3.915, 9.137, 19.389], [-0.318, 3.681, 15.864], [7.048, 8.503, 18.048], [3.908, 1.11, 21.599], [2.219, 6.479, 17.998], [0.329, 3.793, 19.239], [3.907, 10.144, 22.996], [0.407, 1.111, 21.6], [0.408, 4.891, 22.987], [7.662, 3.63, 19.114], [3.91, 8.889, 21.413], [7.418, 9.769, 19.481], [7.406, 4.89, 22.985], [8.455, 7.108, 16.555], [2.158, 0.794, 23.417], [9.23, 4.961, 19.642], [9.208, 7.771, 19.748], [5.996, 10.246, 16.383], [2.159, 7.48, 21.894], [9.154, 3.598, 23.36], [0.736, 10.446, 17.661], [2.355, 6.311, 16.041], [5.743, 6.849, 17.899], [0.394, 9.054, 19.301], [9.161, 8.85, 23.37], [9.258, 6.424, 18.196], [9.287, 2.425, 19.754], [3.648, 10.513, 17.741], [7.408, 6.365, 21.601], [9.157, 2.228, 21.889], [5.282, 9.887, 13.445], [9.159, 7.481, 21.895], [2.16, 6.038, 23.414], [0.652, 2.421, 17.672], [7.412, 1.172, 18.375], [2.227, 7.759, 19.749], [2.131, 2.432, 19.773], [2.159, 3.598, 23.352], [0.403, 3.638, 21.403], [9.159, 0.793, 23.421], [2.158, 2.227, 21.883], [7.407, 3.638, 21.4], [8.724, 3.338, 17.414], [9.158, 6.038, 23.415], [0.409, 6.363, 21.6], [2.852, 8.543, 14.641], [0.408, 8.888, 21.413], [9.327, 1.184, 17.624], [0.408, 10.145, 22.996], [5.658, 7.48, 21.893], [5.657, 3.596, 23.354], [3.772, 3.812, 19.22], [5.404, 7.648, 19.768], [2.038, 4.958, 19.368], [3.909, 6.363, 21.596], [2.158, 8.85, 23.367], [2.131, 10.334, 19.761], [9.35, 10.352, 19.398], [2.105, 1.074, 18.293], [5.802, 7.704, 15.986], [7.14, 5.486, 18.362], [5.474, 1.272, 17.803], [5.492, 4.921, 13.285], [3.051, 6.105, 13.594], [3.123, 10.222, 13.341], [0.609, 7.222, 14.269], [0.247, 5.045, 17.488], [3.593, 2.556, 15.42], [8.853, 1.252, 13.659], [0.481, 7.594, 17.906], [7.651, 8.733, 16.005], [10.074, 2.722, 13.309], [8.84, 9.871, 16.772], [4.261, 9.136, 16.041], [7.619, 10.215, 14.465], [7.086, 2.406, 13.578], [5.494, 10.428, 19.575], [7.129, 8.817, 12.832]]}, "run_times": ["melt and quench of 2 cells with the learned potential PET-MAD, 64 runs (166 atoms): 2,977 to 4,756 s each on 4 vCPUs (AMD EPYC, Intel Xeon).", "r²SCAN relaxation, 128 runs (166 atoms): 106 to 1,069 s each on 16 vCPUs (AMD EPYC, Intel Xeon).", "HSE06 single point, 4 runs (166 atoms): 467 to 502 s each on 16 vCPUs (AMD EPYC)."]}